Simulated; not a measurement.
{"material": "amorphous Ge₁₇Te₈₃", "nominal_atomic_percent": {"Ge": 17.0, "Te": 83.0}, "how_its_cells_were_made": "A learned potential (a NEP) cooled 6 melts of about 100 atoms (starting temperature 1200 K) at 0.7 K/ps, under 0.3 GPa, and another, PET-MAD, annealed them. VASP, in r²SCAN+rVV10 without spin, then relaxed each glass's atoms and volume at 0 K. The melts were cooled under a load, which was chosen to bring six trial glasses near their measured densities. So fast a quench leaves more disorder than a real glass has, and the composition may really crystallise or unmix.", "cell": "Number 2 of 6. One cell's values scatter about the glass's.", "atoms_in_the_cell": {"Ge": 17, "Te": 83}, "structure": {"method": "A learned potential's quench, last relaxed in r²SCAN+rVV10 by our DFT code.", "cubic_cell_side_angstrom": 15.222, "positions_angstrom": {"Ge": [[6.9, 10.64, 14.9], [0.82, 0.95, 14.19], [14.09, 0.16, 11.16], [9.9, 4.82, 10.81], [7.74, 10.54, 12.59], [11.16, 0.68, 2.99], [9.19, 1.91, 5.91], [1.23, 6.86, 13.67], [12.11, 4.62, 4.05], [8.26, 6.27, 14.51], [2.36, 4.4, 11.47], [10.6, 8.74, 8.96], [2.64, 9.15, 1.06], [3.85, 6.83, 7.29], [4.87, 7.99, 13.0], [15.14, 8.02, 8.02], [8.85, 3.88, 2.79]], "Te": [[9.4, 5.54, 4.77], [2.25, 14.68, 1.93], [4.11, 3.11, 9.01], [14.9, 8.91, 13.92], [2.69, 7.23, 11.52], [6.27, 8.21, 0.46], [2.78, 6.55, 0.59], [11.25, 8.71, 6.33], [10.31, 14.79, 0.25], [8.4, 7.01, 10.57], [13.53, 7.07, 6.08], [5.85, 9.62, 11.08], [11.05, 7.96, 0.48], [12.51, 1.95, 12.21], [13.87, 0.1, 2.64], [0.19, 9.69, 1.89], [8.37, 2.68, 10.98], [1.26, 1.19, 11.58], [13.48, 7.72, 10.04], [5.4, 5.59, 9.0], [6.47, 13.33, 2.67], [6.32, 1.5, 8.14], [4.82, 12.22, 14.71], [10.77, 13.57, 4.6], [11.06, 10.85, 14.45], [11.71, 11.27, 9.48], [13.42, 1.35, 14.77], [8.1, 1.46, 3.57], [4.43, 9.84, 2.8], [10.21, 0.98, 9.86], [8.64, 1.72, 15.01], [3.48, 13.15, 9.98], [10.85, 13.34, 12.85], [1.88, 14.53, 6.09], [8.51, 10.42, 8.2], [14.99, 2.65, 7.09], [8.97, 15.05, 7.55], [2.38, 0.14, 8.73], [0.71, 4.79, 5.47], [13.06, 11.22, 7.06], [14.78, 3.8, 2.96], [13.97, 3.99, 9.26], [4.58, 6.4, 4.81], [13.11, 13.08, 1.21], [13.81, 10.23, 11.13], [4.13, 3.87, 13.56], [9.9, 9.07, 12.46], [11.39, 4.89, 8.61], [12.61, 6.69, 13.8], [7.84, 3.78, 7.15], [7.94, 9.74, 4.2], [11.19, 3.61, 1.69], [7.12, 8.58, 6.69], [2.94, 10.34, 13.93], [6.58, 5.6, 12.41], [7.98, 7.43, 2.73], [12.03, 11.53, 3.23], [12.47, 7.45, 2.91], [0.16, 4.59, 13.12], [5.08, 1.42, 12.61], [14.1, 13.17, 12.51], [1.12, 13.62, 14.77], [8.49, 11.8, 1.37], [5.39, 3.81, 5.02], [5.16, 12.57, 6.44], [2.76, 11.7, 4.04], [2.41, 2.02, 0.83], [1.5, 10.08, 8.34], [4.29, 0.13, 4.93], [6.03, 13.32, 9.0], [3.16, 2.5, 3.9], [7.0, 4.5, 1.01], [6.09, 0.54, 15.0], [0.77, 9.9, 4.68], [8.19, 13.0, 11.86], [13.43, 15.21, 8.64], [15.02, 12.95, 8.19], [14.98, 6.54, 2.09], [4.2, 9.42, 7.34], [10.64, 4.63, 13.35], [7.77, 13.02, 5.13], [1.56, 5.94, 8.19], [11.75, 1.97, 5.38]]}}, "density": {"method": "The volume that VASP's r²SCAN+rVV10 gave after the learned potential's quench.", "known_error": "It was about 4% under the measured density in 32 chalcogenide glasses and films.", "g_per_cm3": 5.57}, "thermal_conductivity": {"method": "Calculated by the harmonic theory of Allen and Feldman, in r²SCAN+rVV10 without spin, by our plane-wave PAW DFT code. That relaxed the cell's atoms again at its volume, to 0.003 eV/Å, and found its force constants by perturbation theory, at 300 eV and Γ. They were interpolated to 4×4×4 wavevectors. The long-ranged forces of the Born charges are left out in this cell, where the filled and empty levels at that k-point, which may be a defect's, lie within 0.5 eV, and the levels there are smeared by 0.05 eV. A mode's diffusivity sums its couplings to the others by the heat flux, and we gave that sum's delta function a Gaussian's standard deviation of 0.26 meV, which is four spacings of the lower half of the modes. The modes have Bose–Einstein statistics, and the structure is frozen at every temperature. Anharmonicity, the long free paths of sound waves, any electrons' heat and a film's interfaces are left out.", "known_error": "It usually reads low, and it failed its check on changes. For about 35 chalcogenide glasses and films at room temperature, it gave a median of about 0.75 of the measured value, and 0.6 to 1.15 for eight in ten. Most bulk selenides read about 0.7, as did Ge₂Sb₂Te₅, the best-measured film, while one laboratory's films and two Te-rich glasses mostly read high. It followed the changes among bulk Ge–Ga–Se glasses, but among like tellurides it did worse than assuming none. Other temperatures are unchecked, and many such glasses soften or crystallise below 600 K.", "at_300_k_w_per_m_k": 0.133, "along_x_y_and_z_at_300_k_w_per_m_k": [0.145, 0.127, 0.126], "by_temperature_w_per_m_k": {"100 K": 0.126, "150 K": 0.13, "200 K": 0.131, "250 K": 0.132, "300 K": 0.133, "400 K": 0.133, "500 K": 0.133, "600 K": 0.133}}, "run_times": ["r²SCAN+rVV10 relaxation, perturbation theory and Allen–Feldman sums in our DFT code (100 atoms): 3,418 s on 16 vCPUs (AMD EPYC)."]}